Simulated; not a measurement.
{"formula": "Sc3Ni4Zn", "space_group": "R-3m", "property": "relaxed structure and formation energy", "method": {"name": "r²SCAN", "program": "dft", "known_error": "On alloys and other crystals with few anions or none in our tests, it missed measured formation enthalpies by 0.05 eV per atom and volumes by 1.5% on average. Its competing phases and elements may have used any of our builds. Put on one zero, their energies agreed within 0.13 meV per atom in nine of ten, but about one magnetic run in fifty ended in another state."}, "notes": ["A learned potential took the relaxation's first steps, and DFT finished it. No distortion of lower symmetry was looked for, except any that an order of spins or orbitals brings, so the crystal may be unstable against one.", "The hull is built from a list of measured and predicted phases of these elements, in the same method. Most of those were relaxed by a learned potential and then loosely by DFT, which in a few left the potential's cell as it was.", "In our tests the cohesive energies of 22 transition metals missed by 0.4 eV per atom on average, and a compound carries its elements' errors in proportion.", "The states at the Fermi level are averaged over about 0.1 eV.", "A label such as Sc1 counts that element's sites, in the structure's order.", "The formation energy is relative to hcp Sc (ferromagnetic in r²SCAN, unlike the real metal; the moments lower that metal by about 40 meV per Sc atom), ferromagnetic fcc Ni and hcp Zn.", "Our list of phases has no other structure of this formula, so none was compared."], "structure": {"cell": {"a": 4.345, "c": 21.277}, "sites": [["Sc", "3a", 0, 0, 0], ["Sc", "6c", 0, 0, 0.2437], ["Ni", "6c", 0, 0, 0.1235], ["Ni", "6c", 0, 0, 0.3763], ["Zn", "3b", 0, 0, 0.5]], "relaxed_in": "r²SCAN", "before_relaxation": {"source": "a calculated one from the Alexandria database", "space_group": "R-3m", "cell": {"a": 4.376, "c": 21.569}, "sites": [["Sc", "3a", 0, 0, 0], ["Sc", "6c", 0, 0, 0.2444], ["Ni", "6c", 0, 0, 0.1237], ["Ni", "6c", 0, 0, 0.3754], ["Zn", "3b", 0, 0, 0.5]]}}, "values": {"formation_energy_eV_per_atom": -0.409, "energy_above_hull_meV_per_atom": 82, "cohesive_energy_eV_per_atom": 4.43, "band_gap_eV": 0.0, "states_at_fermi_level_per_eV_per_atom": 0.66, "unenhanced_sommerfeld_coefficient_mJ_per_K2_per_mol_of_atoms": 1.56, "density_g_per_cm3": 6.23, "volume_Å3_per_atom": 14.5, "magnetic_order": "none", "dimensions_of_bonding": 3, "is_polar": false, "nearest_neighbours_Å": {"Sc–Ni": 2.56, "Ni–Zn": 2.63}, "neighbours": {"Sc1": "8 Ni (2 at 2.63 and 6 at 2.67 Å) and 6 Sc at 3.15 Å", "Sc2": "8 Ni at 2.56 to 2.82 Å, 3 Zn at 3.00 Å and 3 Sc at 3.15 Å", "Ni1": "5 Sc (1 at 2.56, 3 at 2.61 and 1 at 2.63 Å), 3 Zn at 2.67 Å and 6 Ni (3 at 3.04 and 3 at 3.11 Å)", "Ni2": "1 Zn at 2.63 Å, 7 Sc (3 at 2.67, 3 at 2.70 and 1 at 2.82 Å) and 6 Ni (3 at 3.04 and 3 at 3.10 Å)", "Zn": "8 Ni (2 at 2.63 and 6 at 2.67 Å) and 6 Sc at 3.00 Å"}, "lowest_mixture_of_other_formulas": [{"formula": "Sc2Ni2Zn", "space_group": "Immm", "share_of_atoms": 0.625, "formation_energy_eV_per_atom": -0.493, "structure_is_from": "OQMD"}, {"formula": "ScNi2", "space_group": "Fd-3m", "share_of_atoms": 0.375, "formation_energy_eV_per_atom": -0.488, "structure_is_from": "the Materials Project"}], "energy_above_that_mixture_meV_per_atom": 82}, "notes_on_the_results": {"notes": ["No lower state came from starting with parallel or opposed spins."]}, "run_times": {"relaxation_and_ground_state": ["The learned potential PET-OMat, first guess at the structure, which DFT may not use (8 atoms): 10 s on 4 vCPUs (Intel Xeon).", "r²SCAN single point, 9 runs: from 6 s (8 atoms, 256 k-points, light settings) to 31 s (16 atoms, 128 k-points, spin-polarised, light settings) on 4 vCPUs (Intel Xeon), summing to 2.9 min.", "r²SCAN single point, 2 runs (16 atoms, 128 k-points, spin-polarised, light settings): 8 to 14 s each on 16 vCPUs (AMD EPYC).", "r²SCAN relaxation (8 atoms, 392 k-points, 5 steps): 11 s on 16 vCPUs (Intel Xeon).", "r²SCAN single point with band energies (8 atoms, 500 k-points, bands at 213 k-points): 7 s on 16 vCPUs (AMD EPYC).", "Together these used 23 vCPU-minutes."]}}